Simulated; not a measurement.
{"formula": "Sr2Ag4ZnAl3", "space_group": "P-4m2", "property": "plasma frequency and Fermi velocity", "method": {"name": "r²SCAN", "program": "The DFT code and BoltzTraP2 26.3.1", "known_error": "In our tests on 28 metals, its plasma frequencies missed the measured ones by 13% in the median and were mostly too high, most of all in the magnets Fe and FeSn, at 1.7 and 2.6 times the measured."}, "notes": ["BoltzTraP2 interpolated the bands from 600 irreducible k-points. The sums over the Fermi surface are at 300 K, without spin–orbit coupling. The plasma frequency is Drude's, unscreened. All electrons are taken to have one mean free path λ, which isn't calculated. Correlations that make electrons heavier are left out."], "values": {"plasma_frequency_eV": 5.05, "rms_fermi_velocity_1e5_m_per_s": 6.6, "resistivity_times_mean_free_path_1e-16_ohm_m2": 13.7, "lowest_plasma_frequency_eV": 4.6, "highest_plasma_frequency_eV": 5.26, "resistivity_times_mean_free_path_along_best_axis_1e-16_ohm_m2": 12.0, "resistivity_times_mean_free_path_along_worst_axis_1e-16_ohm_m2": 18.9}, "structure": {"cell": {"a": 4.584, "c": 10.473}, "sites": [["Sr", "2g", 0, 0.5, 0.2512], ["Ag", "1a", 0, 0, 0], ["Ag", "1b", 0.5, 0.5, 0], ["Ag", "2g", 0, 0.5, 0.6271], ["Zn", "1c", 0.5, 0.5, 0.5], ["Al", "1d", 0, 0, 0.5], ["Al", "2g", 0, 0.5, 0.8769]], "relaxed_in": "r²SCAN", "starting_structure": "a calculated one from the Alexandria database"}, "ground_state": {"method": "r²SCAN", "program": "dft", "energy_above_hull_meV_per_atom": 69, "magnetic_order": "none"}, "notes_on_the_results": {"notes": ["The plasma frequency is 5.26 eV in the ab plane and 4.60 along c, with a root mean square of 5.05. On their own k-mesh, these sums have 0.49 states per eV and atom at the Fermi level.", "The resistivity times λ is 12.0 × 10⁻¹⁶ Ω m² in the ab plane and 18.9 along c, with a harmonic mean of 13.7."]}, "run_times": {"this_property": ["r²SCAN single point with band energies (10 atoms, 196 k-points, bands at 42 k-points): 28 s on 4 vCPUs (Intel Xeon).", "r²SCAN single point with band energies, 6 runs (10 atoms, 196 k-points): from 15 s (bands at 105 k-points) to 25 s (bands at 600 k-points) on 16 vCPUs (AMD EPYC), summing to 2.1 min.", "BoltzTraP2, band interpolation and Boltzmann transport, 4 runs (10 atoms, 8 bands): from 9 s (42 irreducible k-points) to 12 s (600 irreducible k-points) on 4 vCPUs (AMD EPYC), summing to 40 s.", "Together these used 38 vCPU-minutes."]}}